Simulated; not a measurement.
{"material": "amorphous Si₆₁Al₂₄Ca₁₅ oxynitride with 16% N", "family": "silicate glasses and oxynitrides", "design": {"base": "Si", "second": "Ca", "second_percent": 15, "third": "Al", "third_percent": 24, "fourth": null, "fourth_percent": 0, "nitrogen": 16}, "nominal_atomic_percent": {"Al": 9.22, "Ca": 5.77, "N": 9.85, "O": 51.72, "Si": 23.44}, "method": "One cell of this glass, which learned potentials quenched from the melt and DFT then relaxed. One cell's values scatter about the glass's. Springs kept the hot anions from pairing. So fast a quench leaves more disorder than a real glass has, and the composition may really crystallise or unmix. VASP then calculated the cells in r²SCAN+rVV10 at one k-point, without spin. A learned potential proposes how the ions follow a strain or a field, and directions in which it slides are pinned. That can leave one cell's modulus a fifth too high. The moduli are Voigt's averages, an upper bound. Neighbours are counted within 1.32 times the cation's usual distance to its three nearest anions, and their means are over the cations. The mean bond length averages each kind of bond's median. The formation energy is from the elements' crystals and molecules, with no correction. The electrons' responses are plain r²SCAN's. The spectrum is of independent electrons on a finer mesh, with the empty bands raised by HSE06's shift. Tauc's line is fitted where α is 30,000 to 200,000 per cm, and no gap is given where it ends well below the cells' lowest transitions. The index is at 633 nm, from ε∞ in a finite field, with that spectrum's dispersion.", "check_against_measurements": {"summary": "Against measurements on dense films and bulk glasses of oxides and oxynitrides, this method's mean error, and its root-mean-square error in a change, were: density 1% low and 5% (45 cases); Young's modulus 18% low and 21% (29 cases); index 1% high and 3% (34 cases); dielectric constant κ 3% low and 37% (76 cases); Tauc gap 13% low and 23% (31 cases, and 1 with no value). Over amorphous materials of all sorts, they were 1% high and 2% for 50 bond lengths, and 1% high and 13% for 53 coordination numbers. No formation energy or thermal conductivity was compared.", "properties": {"density": {"bar": "met", "least_change_taken_as_resolved": "12%"}, "Young's modulus": {"bar": "missed, with an error in a change of 21% (23% among films), against a bar of 11% and 64% for predicting no change", "least_change_taken_as_resolved": "26%"}, "refractive index": {"bar": "missed, with an error in a change of 4.1% among films, against a bar of 3.5% and 19% for predicting no change", "least_change_taken_as_resolved": "7%"}, "dielectric constant κ": {"bar": "missed, with an error in a change of 37% (45% among films), against a bar of 15% and 90% for predicting no change", "least_change_taken_as_resolved": "57%"}, "Tauc gap": {"bar": "missed, with an error in a change of 23%, against a bar of 9% and 39% for predicting no change", "least_change_taken_as_resolved": "26%"}, "mean bond length": {"bar": "missed, with an error in a change of 2.7% among films, against a bar of 2% and 22% for predicting no change", "least_change_taken_as_resolved": "4%"}, "mean coordination number": {"bar": "missed, with an error in a change of 13% (15% among films), against a bar of 10% and 69% for predicting no change", "least_change_taken_as_resolved": "17%"}}}, "atoms_in_the_cell": {"Al": 10, "Ca": 6, "N": 10, "O": 52, "Si": 23}, "density_g_per_cm3": 2.587, "youngs_modulus_gpa": 92.968, "mean_coordination": 4.256, "mean_bond_length_angstrom": 1.83, "formation_energy_ev_per_atom": -2.768, "bulk_modulus_gpa": 67.719, "shear_modulus_gpa": 36.567, "failures": [], "structure_from_the_learned_potential": {"cubic_cell_side_angstrom": 11.108, "positions_angstrom": {"Al": [[7.849, 2.621, 9.89], [3.644, 5.445, 1.564], [7.964, 0.83, 1.474], [2.849, 9.305, 10.717], [4.08, 9.653, 7.622], [5.033, 1.242, 2.718], [2.155, 10.542, 5.185], [7.407, 1.914, 7.087], [3.311, 2.471, 8.662], [9.928, 5.957, 7.451]], "Ca": [[2.148, 5.525, 4.165], [1.963, 7.483, 8.288], [4.603, 1.459, 5.735], [8.591, 4.1, 1.735], [0.226, 10.55, 1.505], [6.248, 5.616, 11.107]], "N": [[6.282, 0.043, 1.874], [4.466, 3.868, 8.715], [0.689, 8.33, 1.792], [4.209, 9.317, 0.901], [7.07, 1.344, 8.809], [4.857, 0.417, 10.621], [3.425, 1.424, 1.839], [6.056, 5.69, 7.153], [2.121, 5.292, 8.997], [7.665, 9.949, 4.156]], "O": [[8.662, 5.518, 6.333], [5.385, 2.651, 3.698], [1.99, 7.761, 10.683], [0.909, 9.603, 6.106], [6.193, 3.103, 6.811], [1.874, 3.32, 3.411], [7.212, 1.048, 5.595], [1.978, 5.942, 1.656], [2.554, 1.099, 4.528], [3.95, 4.71, 0.044], [3.073, 9.45, 8.999], [7.889, 2.256, 0.495], [0.974, 7.587, 4.458], [6.418, 4.41, 1.98], [9.689, 8.504, 5.105], [7.83, 9.416, 6.748], [8.376, 9.853, 9.21], [2.719, 2.077, 10.243], [5.083, 11.101, 4.018], [10.977, 6.286, 0.097], [6.578, 4.919, 4.571], [10.967, 4.342, 7.683], [4.797, 6.768, 1.409], [7.069, 4.105, 9.24], [5.678, 8.63, 3.029], [5.774, 10.212, 8.283], [3.159, 7.903, 3.133], [3.543, 10.454, 6.21], [4.145, 4.896, 3.194], [1.916, 5.399, 6.287], [11.087, 1.605, 7.441], [10.463, 4.034, 2.767], [9.076, 2.593, 6.833], [2.099, 10.851, 0.143], [4.344, 1.142, 8.083], [4.394, 7.955, 7.225], [9.57, 2.815, 9.478], [8.424, 5.702, 0.25], [2.171, 2.963, 7.444], [9.192, 8.189, 11.046], [10.966, 2.604, 4.932], [1.644, 10.014, 3.567], [7.221, 7.378, 5.236], [9.493, 6.455, 9.026], [6.693, 7.852, 8.591], [9.68, 0.367, 5.342], [9.002, 10.709, 0.665], [6.774, 9.415, 11.088], [11.055, 7.24, 6.929], [4.669, 6.43, 9.373], [0.647, 1.48, 2.615], [8.487, 1.217, 3.126]], "Si": [[7.221, 9.324, 8.22], [1.592, 8.451, 3.164], [0.084, 8.278, 5.684], [8.104, 8.726, 5.297], [5.52, 10.306, 0.532], [4.423, 8.153, 2.105], [2.276, 1.725, 3.052], [8.247, 0.418, 4.524], [1.705, 4.508, 7.574], [10.294, 1.675, 6.02], [7.152, 5.825, 5.81], [5.564, 0.652, 9.05], [6.179, 10.114, 3.349], [9.505, 6.613, 10.621], [3.659, 5.062, 9.59], [1.115, 7.047, 0.786], [5.944, 4.172, 8.012], [5.411, 6.992, 8.012], [0.245, 2.942, 3.383], [8.38, 9.535, 10.812], [3.224, 0.966, 0.154], [5.653, 4.255, 3.371], [10.258, 2.895, 8.083]]}}, "structure_relaxed_by_dft": {"cubic_cell_side_angstrom": 11.096, "positions_angstrom": {"Al": [[7.84, 2.634, 9.888], [3.633, 5.424, 1.563], [7.959, 0.84, 1.479], [2.843, 9.288, 10.714], [4.08, 9.654, 7.618], [5.031, 1.239, 2.712], [2.161, 10.545, 5.18], [7.399, 1.915, 7.079], [3.301, 2.458, 8.635], [9.922, 5.944, 7.437]], "Ca": [[2.152, 5.542, 4.159], [1.959, 7.481, 8.286], [4.612, 1.452, 5.727], [8.582, 4.117, 1.748], [0.219, 10.547, 1.489], [6.224, 5.612, 11.09]], "N": [[6.283, 0.037, 1.866], [4.45, 3.861, 8.697], [0.699, 8.334, 1.779], [4.203, 9.306, 0.905], [7.07, 1.352, 8.807], [4.851, 0.418, 10.608], [3.425, 1.429, 1.828], [6.043, 5.684, 7.137], [2.108, 5.291, 8.978], [7.669, 9.934, 4.141]], "O": [[8.655, 5.501, 6.323], [5.386, 2.644, 3.696], [1.99, 7.741, 10.665], [0.921, 9.597, 6.105], [6.183, 3.097, 6.795], [1.871, 3.325, 3.403], [7.207, 1.037, 5.595], [1.973, 5.935, 1.659], [2.568, 1.106, 4.515], [3.937, 4.7, 0.04], [3.081, 9.438, 8.998], [7.882, 2.269, 0.506], [0.969, 7.586, 4.45], [6.4, 4.408, 1.968], [9.682, 8.493, 5.097], [7.824, 9.412, 6.736], [8.379, 9.852, 9.2], [2.704, 2.073, 10.215], [5.08, 11.083, 4.01], [10.957, 6.266, 0.108], [6.576, 4.91, 4.56], [10.955, 4.336, 7.668], [4.78, 6.752, 1.407], [7.053, 4.108, 9.227], [5.677, 8.611, 3.026], [5.776, 10.208, 8.273], [3.152, 7.903, 3.136], [3.547, 10.451, 6.203], [4.138, 4.889, 3.196], [1.898, 5.393, 6.265], [11.078, 1.588, 7.467], [10.431, 4.039, 2.812], [9.074, 2.582, 6.836], [2.098, 10.835, 0.143], [4.342, 1.135, 8.068], [4.402, 7.959, 7.21], [9.565, 2.825, 9.488], [8.397, 5.701, 0.251], [2.16, 2.956, 7.424], [9.192, 8.179, 11.027], [10.984, 2.578, 4.952], [1.635, 10.022, 3.568], [7.208, 7.37, 5.23], [9.481, 6.434, 9.013], [6.697, 7.846, 8.584], [9.68, 0.347, 5.348], [8.98, 10.699, 0.671], [6.76, 9.391, 11.066], [11.041, 7.236, 6.928], [4.666, 6.418, 9.358], [0.639, 1.481, 2.615], [8.484, 1.219, 3.129]], "Si": [[7.222, 9.323, 8.21], [1.585, 8.458, 3.158], [0.086, 8.274, 5.682], [8.094, 8.717, 5.284], [5.511, 10.291, 0.528], [4.418, 8.141, 2.105], [2.277, 1.729, 3.04], [8.247, 0.413, 4.524], [1.693, 4.502, 7.558], [10.297, 1.651, 6.034], [7.146, 5.818, 5.803], [5.564, 0.662, 9.042], [6.179, 10.096, 3.34], [9.49, 6.599, 10.607], [3.643, 5.054, 9.574], [1.108, 7.04, 0.786], [5.926, 4.166, 7.997], [5.414, 6.99, 8.001], [0.241, 2.939, 3.399], [8.371, 9.522, 10.801], [3.218, 0.97, 0.146], [5.647, 4.248, 3.368], [10.254, 2.892, 8.09]]}}, "run_times": ["melt and quench on the learned potential PET-MAD-S 1.6, 6 runs (99 to 104 atoms): 3,558 to 4,304 s each on 4 vCPUs (Intel Xeon).", "r²SCAN+rVV10 relaxation in VASP, 6 runs (99 to 104 atoms): 235 to 474 s each on 16 vCPUs (AMD EPYC, Intel Xeon).", "r²SCAN response to a field in VASP, 4 runs (99 to 104 atoms): 975 to 1,500 s each on 16 vCPUs (AMD EPYC).", "r²SCAN+rVV10 force constants in VASP, 4 runs (99 to 104 atoms): 370 to 482 s each on 16 vCPUs (Intel Xeon).", "r²SCAN+rVV10 elastic constants in VASP, 6 runs (99 to 104 atoms): 640 to 1,042 s each on 16 vCPUs (AMD EPYC, Intel Xeon).", "HSE06 levels in VASP, 4 runs (99 to 104 atoms): 138 to 177 s each on 16 vCPUs (AMD EPYC, Intel Xeon).", "r²SCAN optical spectrum in VASP, 4 runs (99 to 104 atoms): 387 to 557 s each on 16 vCPUs (Intel Xeon).", "r²SCAN response to a field in VASP (again, by damped steps, as the Born charges had missed their sum rule), 2 runs (99 to 102 atoms): 1,573 to 2,002 s each on 16 vCPUs (AMD EPYC)."]}